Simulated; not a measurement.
{"formula": "MgAu2In", "space_group": "Pmmn", "property": "relaxed structure and formation energy", "method": {"name": "r²SCAN", "program": "dft", "known_error": "On alloys and other crystals with few anions or none in our tests, it missed measured formation enthalpies by 0.05 eV per atom and volumes by 1.5% on average. Its competing phases and elements may have used any of our builds. Put on one zero, their energies agreed within 0.13 meV per atom in nine of ten, but about one magnetic run in fifty ended in another state."}, "notes": ["A learned potential took the relaxation's first steps, and DFT finished it. No distortion of lower symmetry was looked for, except any that an order of spins or orbitals brings, so the crystal may be unstable against one.", "The values with spin–orbit coupling rest on a further run, with no atom moved. All the others leave it out.", "The hull is built from a list of measured and predicted phases of these elements, in the same method. Most of those were relaxed by a learned potential and then loosely by DFT, which in a few left the potential's cell as it was.", "In our tests the cohesive energies of 22 transition metals missed by 0.4 eV per atom on average, and a compound carries its elements' errors in proportion.", "The states at the Fermi level are averaged over about 0.1 eV.", "The formation energy is relative to hcp Mg, fcc Au and tetragonal In."], "structure": {"origin_choice": 2, "cell": {"a": 4.753, "b": 6.281, "c": 4.985}, "sites": [["Mg", "2a", 0.25, 0.25, 0.2157], ["Au", "4e", 0.25, -0.0004, 0.6982], ["In", "2b", 0.25, 0.75, 0.1997]], "relaxed_in": "r²SCAN", "before_relaxation": {"source": "a calculated one from the Alexandria database", "space_group": "Pmmn", "origin_choice": 2, "cell": {"a": 4.75, "b": 6.52, "c": 4.965}, "sites": [["Mg", "2a", 0.25, 0.25, 0.222], ["Au", "4e", 0.25, 0.0015, 0.7058], ["In", "2b", 0.25, 0.75, 0.2072]]}}, "values": {"formation_energy_eV_per_atom": -0.411, "energy_above_hull_meV_per_atom": 39, "cohesive_energy_eV_per_atom": 3.15, "band_gap_eV": 0.0, "states_at_fermi_level_per_eV_per_atom": 0.27, "unenhanced_sommerfeld_coefficient_mJ_per_K2_per_mol_of_atoms": 0.64, "density_g_per_cm3": 11.89, "volume_Å3_per_atom": 18.6, "magnetic_order": "none", "formation_energy_with_spin_orbit_eV_per_atom": -0.416, "band_gap_with_spin_orbit_eV": 0.0, "states_at_fermi_level_with_spin_orbit_per_eV_per_atom": 0.27, "dimensions_of_bonding": 3, "is_polar": false, "nearest_neighbours_Å": {"Mg–Au": 2.87, "Au–In": 2.9}, "neighbours": {"Mg": "8 Au (2 at 2.87, 4 at 2.88 and 2 at 3.02 Å) and 4 In (2 at 3.14 and 2 at 3.15 Å) [anticuboctahedron]", "Au": "4 Mg (1 at 2.87, 2 at 2.88 and 1 at 3.02 Å), 4 In (2 at 2.90, 1 at 2.94 and 1 at 2.95 Å) and 4 Au (2 at 3.09, 1 at 3.14 and 1 at 3.15 Å) [anticuboctahedron]", "In": "8 Au (4 at 2.90, 2 at 2.94 and 2 at 2.95 Å) and 4 Mg (2 at 3.14 and 2 at 3.15 Å) [anticuboctahedron]"}, "lowest_mixture_of_other_formulas": [{"formula": "Mg2Au3", "space_group": "I4/mmm", "share_of_atoms": 0.625, "formation_energy_eV_per_atom": -0.533, "structure_is_from": "Alexandria"}, {"formula": "AuIn2", "space_group": "Fm-3m", "share_of_atoms": 0.375, "formation_energy_eV_per_atom": -0.312, "structure_is_from": "the Materials Project"}], "energy_above_that_mixture_meV_per_atom": 39}, "notes_on_the_results": {"notes": ["Another structure of this formula, one built by analogy with a form of MgAu₂Ga, in space group P6_3/mmc, lies 9 meV per atom below the crystal. That structure has a formation energy of −0.420 eV per atom and 19.9 Å³ per atom, and is listed with 8 atoms in its primitive cell. On its own mesh of k-points, that structure's gap is zero in r²SCAN.", "No lower state came from starting with parallel spins."]}, "run_times": {"relaxation_and_ground_state": ["The learned potential PET-MAD, first guess at the structure, which DFT may not use (8 atoms): 10 s on 4 vCPUs (Intel Xeon).", "r²SCAN single point, 5 runs (8 atoms): from 10 s (216 k-points, light settings) to 32 s (576 k-points) on 4 vCPUs (Intel Xeon), summing to 95 s.", "r²SCAN relaxation, 2 runs (8 atoms): 12 s (240 k-points, 6 steps) and 29 s (576 k-points, 9 steps) on 16 vCPUs (Intel Xeon).", "r²SCAN single point with band energies (8 atoms, 300 k-points, bands at 270 k-points): 11 s on 16 vCPUs (Intel Xeon).", "r²SCAN single point with density of states (8 atoms, 180 k-points, 1,440-point k-mesh for the density of states): 4 s on 16 vCPUs (AMD EPYC).", "r²SCAN+SOC single point with density of states (8 atoms, 180 k-points, 1,440-point k-mesh for the density of states): 49 s on 16 vCPUs (Intel Xeon).", "Together these used 35 vCPU-minutes."]}}